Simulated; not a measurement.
{"formula": "Tl2AgI3", "space_group": "R-3", "property": "relaxed structure and formation energy", "method": {"name": "r²SCAN+rVV10", "program": "our DFT code"}, "notes": ["A learned potential took the relaxation's first steps, and DFT finished it. No distortion of lower symmetry was looked for, except any that an order of spins or orbitals brings, so the crystal may be unstable against one.", "The values with spin–orbit coupling rest on a further run, with no atom moved. All the others leave it out. In our tests on six compounds, our DFT code and VASP differed by 0.01 eV per atom on average in the coupling's effect on the formation energy.", "The hull is built from a list of measured and predicted phases of these elements, in the same method. Most of those were relaxed by a learned potential and then loosely by DFT, which in a few left the potential's cell as it was.", "In our tests the cohesive energies of 22 transition metals missed by 0.4 eV per atom on average, and a compound carries its elements' errors in proportion.", "Without spin–orbit coupling, which lowers free atoms of Tl, Pb, Bi and Po, the cohesive energy is too high.", "A label such as Ag1 counts that element's sites, in the structure's order.", "The formation energy is relative to hcp Tl, fcc Ag and solid I₂.", "r²SCAN+rVV10 puts Cu's and Ag's filled d levels too high, so such a compound's gap is typically 1 to 2 eV too narrow, and can close.", "With spin–orbit coupling a gap in r²SCAN+rVV10 is usually too narrow, so it needn't be nearer the real one than the gap without."], "caution": "Some of these results are doubtful; see the notes after them.", "structure": {"cell": {"a": 10.412, "c": 19.757}, "sites": [["Tl", "18f", 0.032, 0.4059, 0.076], ["Ag", "3a", 0, 0, 0], ["Ag", "6c", 0, 0, 0.1567], ["I", "3b", 0, 0, 0.5], ["I", "6c", 0, 0, 0.2973], ["I", "18f", 0.0032, 0.2478, 0.9104]], "relaxed_in": "r²SCAN+rVV10", "before_relaxation": {"source": "a measured one from the Crystallography Open Database", "space_group": "R-3", "cell": {"a": 10.443, "c": 19.935}, "sites": [["Tl", "18f", 0.0336, 0.4061, 0.0754], ["Ag", "3a", 0, 0, 0], ["Ag", "6c", 0, 0, 0.1586], ["I", "3b", 0, 0, 0.5], ["I", "6c", 0, 0, 0.2975], ["I", "18f", 0.0023, 0.2457, 0.9096]]}}, "values": {"formation_energy_eV_per_atom": -0.59, "energy_above_hull_meV_per_atom": 0, "cohesive_energy_eV_per_atom": 2.63, "band_gap_eV": 2.61, "gap_is_direct": false, "least_direct_gap_eV": 2.76, "density_g_per_cm3": 7.23, "volume_Å3_per_atom": 34.35, "magnetic_order": "none", "formation_energy_with_spin_orbit_eV_per_atom": -0.528, "band_gap_with_spin_orbit_eV": 2.38, "least_direct_gap_with_spin_orbit_eV": 2.55, "dimensions_of_bonding": 3, "is_polar": false, "nearest_neighbours_Å": {"Ag–I": 2.78, "Ag–Ag": 3.1, "Tl–I": 3.42}, "neighbours": {"Tl": "8 I at 3.42 to 3.81 Å and 1 Tl at 3.82 Å", "Ag1": "2 Ag at 3.10 Å and 6 I at 3.12 Å [AgI₆ octahedron]", "Ag2": "4 I (1 at 2.78 and 3 at 2.89 Å) and 1 Ag at 3.10 Å [AgI₄ tetrahedron, angles 101 to 117°]", "I1": "6 Tl at 3.45 Å", "I2": "1 Ag at 2.78 Å and 6 Tl (3 at 3.58 and 3 at 3.69 Å)", "I3": "2 Ag at 2.89 and 3.12 Å and 5 Tl at 3.42 to 3.81 Å"}, "lowest_mixture_of_other_formulas": [{"formula": "TlAgI2", "space_group": "I4/mcm", "share_of_atoms": 0.667, "formation_energy_eV_per_atom": -0.512, "structure_is_from": "the Materials Project"}, {"formula": "TlI", "space_group": "Cmcm", "share_of_atoms": 0.333, "formation_energy_eV_per_atom": -0.724, "structure_is_from": "the Materials Project"}], "energy_above_that_mixture_meV_per_atom": -8}, "measured": ["Measured at an unlisted temperature: a = 10.443 Å and c = 19.935 Å (Hoyer and Hartl, Zeitschrift für anorganische und allgemeine Chemie, 1996; COD 1509393). The relaxed volume is 1.5% smaller. In the measured cell, the relaxed fractional coordinates put every atom within 0.04 Å of its measured place.", "Measured: volume 34.87 Å³/atom (diffraction)."], "notes_on_the_results": {"notes": ["Through its 8 I, Tl shares faces with 7 Tl and 1 Ag, edges with 3 Tl and 2 Ag, and corners with 7 Tl and 5 Ag. Through its 6 I, Ag1 shares faces with 6 Tl and 2 Ag, and corners with 12 Tl. Through its 4 I, Ag2 shares a face with 1 Ag, edges with 6 Tl, and corners with 9 Tl.", "Another structure of this formula, one built by analogy with a form of Tl₂CuI₃, in space group Pnnm, lies 4 meV per atom above the crystal, which counts as a tie, and its volume is about 2% larger.", "The relaxed crystal is itself among the listed phases, one from the Materials Project, and the Materials Project or the COD lists a sample in its space group.", "No moments survive from a start with parallel spins.", "The band gap is indirect, from a point near k = (0.61, −0.27, 0.18) to the zone-boundary point k = (0, 0, 1.5). The least direct gap lies at the zone-boundary point k = (0, 0, 1.5). Here k is in the reciprocal axes of the conventional cell.", "Its band edges weren't searched for again with spin–orbit coupling, so its gap with that may be too wide."], "on_the_method": {"known_error": "On compounds with a large volume per atom in our tests, it missed measured formation enthalpies by 0.06 eV per atom and volumes by 1.7% on average. Its competing phases and elements may have used any of our builds. Put on one zero, their energies agreed within 0.13 meV per atom in nine of ten, but about one magnetic run in fifty ended in another state."}}, "run_times": {"relaxation_and_ground_state": ["Our DFT code, r²SCAN+rVV10 single point (18 atoms, 3×3×3 k-mesh, spin-polarised): 9 s on 16 vCPUs (AMD EPYC).", "Our DFT code, r²SCAN+rVV10 single point (18 atoms, 16 k-points): 12 s on 4 vCPUs (AMD EPYC).", "Our DFT code, r²SCAN+rVV10 relaxation, 2 runs (18 atoms): 11 s (81 k-points, 2 steps) and 14 s (3×3×3 k-mesh, 6 steps) on 16 vCPUs (AMD EPYC).", "Our DFT code, r²SCAN+rVV10 single point with band energies, 3 runs (18 atoms, 3×3×3 k-mesh): from 17 s (bands at 30 k-points) to 21 s (bands at 45 k-points) on 16 vCPUs (AMD EPYC), summing to 59 s.", "Our DFT code, r²SCAN+rVV10+SOC single point with band energies (18 atoms, 16 k-points, bands at 8 k-points): 17 s on 16 vCPUs (AMD EPYC).", "Together these used 30 vCPU-minutes."]}}